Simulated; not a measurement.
{"formula": "C14H18Br2N2O2", "space_group": "P2_1/c", "property": "Bader charges", "method": {"name": "r²SCAN+rVV10, with Bader's analysis of the density", "program": "our DFT code", "known_error": "In our tests on over 100 crystals, our DFT code's and VASP's mean charges of an element differed by 0.01 e in the median, and by about 0.3 e at most, in perchlorates, where our DFT code's match a calculation with all the electrons."}, "notes": ["Sites are numbered by element in the order of the structure's list, and are given only where an element's atoms differ by 0.05 e or more.", "A Bader charge is not an oxidation state: in a salt it's usually smaller, and in an alloy it also counts how the atoms share the space.", "Our own script averages the atoms' charges, and gives any maximum of the density on a bond between two like atoms of a non-metal or metalloid to those atoms.", "The remaining notes are on the crystal's structure and ground state.", "In a crystal of molecules, the gap in r²SCAN+rVV10 was typically 35 to 45% narrower than by G₀W₀ in our tests."], "values": {"mean_charges_e": {"C": 0.27, "H": 0.1, "O": -1.24, "N": -1.34, "Br": -0.2}, "charges_of_unlike_sites_e": {"C1": 0.0, "C2": -0.02, "C3": 0.37, "C4": 1.53, "C5": -0.01, "C6": 0.01, "C7": 0.0, "H1": 0.09, "H2": 0.07, "H3": 0.49, "H4": 0.04, "H5": 0.03, "H6": 0.03, "H7": 0.05, "H8": 0.05, "H9": 0.04}, "mean_basin_volumes_Å3": {"C": 9.3, "H": 6.1, "O": 17.2, "N": 14.0, "Br": 36.2}}, "structure": {"cell": {"a": 13.785, "b": 6.329, "c": 9.128, "beta": 105.69}, "sites": [["C", "4e", 0.0189, 0.1974, 0.0708], ["C", "4e", 0.0593, 0.5724, 0.41], ["C", "4e", 0.0793, 0.1248, 0.9807], ["C", "4e", 0.2201, 0.1244, 0.5578], ["C", "4e", 0.2973, 0.5302, 0.8552], ["C", "4e", 0.3149, 0.0485, 0.5165], ["C", "4e", 0.3718, 0.61, 0.1303], ["H", "4e", 0.0321, 0.1492, 0.6243], ["H", "4e", 0.1059, 0.6282, 0.3395], ["H", "4e", 0.1861, 0.1902, 0.8682], ["H", "4e", 0.2539, 0.6772, 0.8424], ["H", "4e", 0.2573, 0.0821, 0.2699], ["H", "4e", 0.3264, 0.7537, 0.1175], ["H", "4e", 0.3696, 0.5655, 0.834], ["H", "4e", 0.3849, 0.5532, 0.2465], ["H", "4e", 0.4432, 0.649, 0.1074], ["O", "4e", 0.2021, 0.0647, 0.6759], ["N", "4e", 0.1609, 0.2404, 0.9574], ["Br", "4e", 0.4025, 0.1894, 0.039]], "relaxed_in": "r²SCAN+rVV10", "starting_structure": "a measured one from the Crystallography Open Database"}, "ground_state": {"method": "r²SCAN+rVV10", "program": "our DFT code", "energy_above_hull_meV_per_atom": 199, "magnetic_order": "none"}, "notes_on_the_results": {"notes": ["The remaining notes are on the crystal's structure and ground state.", "Its volume ends 7% smaller than in the measured structure from which it began. The calculation leaves out thermal and zero-point expansion."]}, "run_times": {"this_property": ["Our DFT code, r²SCAN+rVV10 single point with Bader charges (76 atoms, 48 k-points): 44 s on 16 vCPUs (AMD EPYC)."]}}